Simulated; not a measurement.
{"molecule": "Zr(CF3)(OMe)3", "what": "How trimethoxo(trifluoromethyl)zirconium ionises, takes up an electron and breaks into ions, in the gas", "formula": "C4H9F3O3Zr", "ligands": {"CF3": "trifluoromethyl", "OMe": "methoxo"}, "about": "Each species is calculated as one molecule in vacuum, in its lowest form found. Molecules are chosen to fill series, and some have never been made.", "series": ["The ions of M(CF3)(OMe)3, in the gas", "The ions of Zr(OMe)3X, in the gas", "Ions by the loss of CF3 from M(CF3)(OMe)3, in the gas", "Ions by the loss of X from Zr(OMe)3X, in the gas", "Ions by the loss of OMe from M(CF3)(OMe)3, in the gas", "Ions by the loss of OMe from Zr(OMe)3X, in the gas"], "method": {"program": "PySCF 2.15.1, with density fitting. Our own code converges most of its orbitals, by direct minimisation, moves the atoms, and does some of its sums in a faster order.", "structures": "Relaxed in ωB97X-D3(BJ) and def2-TZVP (def2-SVP on C and H past 12 atoms), with core potentials beyond Kr, and with diffuse s and p functions for an anion. Differences of its forces gave the harmonic vibrations. Hirshfeld's charges and spins rest on spherical, spin-restricted Hartree–Fock atoms in their ground configurations, with fractional fillings.", "search": "A neutral's shapes, conformers and spins were searched with the learned potential OrbMol-v2, and then with DFT. Each ion was relaxed in its likely spins, first in def2-SVP, from the neutral's structure, from forms that the potential proposed and, with up to 8 atoms, from stretched and bent ones. It's the lowest form that any start reached, even if its bonds changed. Other isomers weren't searched for, and may lie lower. For Zr(CF3)(OMe)3⁺, a low form with other bonds that the search had passed over was then tried in ωB97M-V. Whatever its spin, such a further form is given only if, with the shared terms, it's over 0.05 eV below the first in ωB97M-V, and below it in another functional too.", "energies": "Differences of single points on those structures, with all electrons and scalar relativity (X2C), in x2c-TZVPPall with diffuse s, p and d functions (on H, x2c-TZVPall with a diffuse s). Each electronic state is the lowest found in ωB97X-D3(BJ), and the other methods start from it. Open shells are unrestricted, and so is a singlet where that was found to lower it. The main method is ωB97M-V, whose VV10 term is added after convergence, and B2GP-PLYP is a double hybrid. Each species has the spin that is lowest in ωB97M-V, unless all three other functionals put another lower. PBE0, and r²SCAN more so, tend to spread a hole or an extra electron too widely, which makes such ions too stable. An anion counts only if it holds its electron, in ωB97M-V and at its own structure, since the energy of one that doesn't depends on the basis.", "shared_terms": "Every method's value includes the same spin–orbit shift, from two-component X2C with Boettger's screening, in a split-valence basis, with 30% exact and 70% non-collinear Slater exchange, whose spin part is scaled where a transition metal's spin would otherwise change. In tests that scaling itself lowered a state by up to 0.14 eV (2% of an ionisation energy), and which states had it isn't recorded. The shift can also miss much of a degenerate level's lowering, which matters most in small radicals of heavy metals. Adiabatic values and thresholds are for 0 K, with the same unscaled zero-point energies. Vertical ones have none. An affinity is positive where the anion lies below the neutral.", "neutrals_whose_search_was_refined_in_PBE0-D3(BJ)_in_dft": ["Zr(CF3)(OMe)3", "Zr(OMe)3", "CF3", "Zr(CF3)(OMe)2", "OCH3"]}, "checks_against_measurements": ["On 24 measured vertical ionisation energies of transition metals' compounds (d⁰ and d¹⁰ halides and oxides, metallocenes and two carbonyls), ωB97M-V is off by a mean of 0.22 eV (2.3%), which passes the limit of 5% that was set beforehand, as do its trends. It had no case like this one, so this counts as unchecked.", "On 23 measured adiabatic ionisation energies of transition metals' compounds (small oxides, carbonyls, Cp compounds and three monofluorides), ωB97M-V is off by a mean of 0.22 eV (2.9%), which passes the limit of 5% that was set beforehand, as do its trends. It had no case like this one, so this counts as unchecked.", "On 36 measured adiabatic electron affinities of transition metals' compounds (mostly oxides and carbonyls, with only two halides), ωB97M-V is off by a mean of 0.20 eV (9.8%), which passes the limit of 12% that was set beforehand, as do its trends. It had no case like this one, so this counts as unchecked.", "On 14 measured vertical detachment energies (two thirds of them of metal halides' closed-shell anions), ωB97M-V is off by a mean of 0.13 eV (2.7%), but that is too few to judge. It gave no value for 1 more. Its mean signed error is -2.0%, and its largest is 0.22 eV. Its differences between related molecules are 17% off, and 5 of the 5 that are clearly not zero have the right sign. The other methods' mean errors are PBE0-D3(BJ) 11.1% on 14, r²SCAN-D4 15.0% on 14, B2GP-PLYP-D3(BJ) 5.4% on 14, CCSD(T) 1.2% on 14.", "On 16 measured thresholds of dissociative ionisation (of halomethanes, three hydrides and three carbonyls), ωB97M-V is off by a mean of 0.25 eV (2.1%), which passes the limit of 3% that was set beforehand, as do its trends. It had no case like this one, so this counts as unchecked.", "Vertical affinities and the other thresholds have no check of their own."], "check_of_the_search": "120 of these molecules, of up to 25 atoms, were drawn at random and calculated again from other starts, with twice the search. Of 63 main-group ones, 59 kept their ionisation energies and adiabatic affinity within 0.05 eV (about 0.5% of an ionisation energy), and in 1 a value changed by over 0.2 eV or only one search found the ion. Of 57 with a transition metal, 54 kept their ionisation energies and adiabatic affinity within 0.05 eV (about 0.5% of an ionisation energy), and in none a value changed by over 0.2 eV or only one search found the ion.", "check_in_a_second_code": "Psi4 1.11 repeated ωB97M-V's single points for 56 small molecules drawn at random, from its own first guess and with no search for the electronic state. Of 99 adiabatic ionisation energies and affinities, 88 agree within 0.02 eV (about 0.2% of an ionisation energy, or 1% of an affinity), and 9 differ by over 0.1 eV. In 8 of those Psi4's total energies are the higher, as they would be if it stopped in a higher state. The median difference is 0.3 meV. ", "doubts": ["Some of these results are doubtful; see the notes after them."], "ionisation": {"vertical_ionisation_energy": {"eV": {"ωB97M-V": 9.97, "PBE0-D3(BJ)": 9.53, "r²SCAN-D4": 9.03, "B2GP-PLYP-D3(BJ)": 9.85}, "agreement": "They agree on its sign, and span 0.94 eV (9% of ωB97M-V's).", "of_which_eV": {"spin–orbit": 0.0}}, "adiabatic_ionisation_energy": {"the_ion_is": "rearranged", "eV": {"ωB97M-V": 8.61, "PBE0-D3(BJ)": 8.67, "r²SCAN-D4": 8.47, "B2GP-PLYP-D3(BJ)": 8.69}, "agreement": "They agree on its sign, and span 0.22 eV (3% of ωB97M-V's).", "of_which_eV": {"zero-point": -0.08, "spin–orbit": 0.0}}, "the_ion's_relaxation_from_the_neutral's_structure_in_ωB97M-V_eV": -1.27, "the_orbital_that_is_emptied_in_ωB97M-V": {"percent_on": {"F 2p": 35, "C 2p": 24, "C 2s": 13, "Zr 4d": 10, "O 2p": 8, "beyond the free atoms' filled and partly filled shells": 5}, "rms_radius_Å": 1.7, "without_that_electron_it_is_a": "doublet"}, "notes": ["Zr(CF3)(OMe)3⁺ has 1 stretched or broken F–C bond (2.88 Å) and 1 new Zr–F contact at a bonding distance (1.93 Å).", "A spectrum is unlikely to show the adiabatic value, since that form is so unlike the neutral, and a barrier may lie between them.", "In ωB97M-V a doublet form of Zr(CF3)(OMe)3⁺ with the neutral's bonds lies 0.20 eV higher at 0 K, and gives an ionisation energy of 8.81 eV."]}, "attachment": {"adiabatic_electron_affinity": {"eV": {"ωB97M-V": 0.29, "PBE0-D3(BJ)": 0.26, "r²SCAN-D4": 0.36, "B2GP-PLYP-D3(BJ)": 0.18}, "agreement": "They agree on its sign, and span 0.18 eV (62% of ωB97M-V's).", "of_which_eV": {"zero-point": 0.08, "spin–orbit": 0.0}}, "anion's_vertical_detachment_energy": {"eV": {"ωB97M-V": 1.34, "PBE0-D3(BJ)": 1.35, "r²SCAN-D4": 1.33, "B2GP-PLYP-D3(BJ)": 1.26}, "agreement": "They agree on its sign, and span 0.09 eV (7% of ωB97M-V's).", "of_which_eV": {"spin–orbit": 0.0}}, "the_extra_electron's_orbital_in_the_relaxed_anion_in_ωB97M-V": {"percent_on": {"Zr 4d": 67, "Zr 5s": 23, "O 2p": 4}, "rms_radius_Å": 1.8, "without_that_electron_it_is_a": "singlet"}, "notes": ["At the neutral's structure, Zr(CF3)(OMe)3⁻ isn't bound in these calculations, so no vertical affinity is given.", "With its dipole of 5.4 D in ωB97M-V, the neutral may hold an electron very weakly at its own structure, farther out than these bases reach."]}, "breaking": {"a_threshold_is": "The least energy that an electron has to bring, for two parts at rest in their lowest forms. An ion can appear later than that, since no barrier or rate of breaking is calculated, and attachment happens only at the molecule's resonances, which aren't calculated either. A negative threshold means that the step gives out energy. To break a bond into neutrals or an ion pair, an electron usually has to excite the molecule first, which can take several eV more than the energy given. Only the breaks that are listed were calculated, and another, such as one within a ligand or the loss of H2 or HX, may need less.", "breaks": [{"parts": [{"species": "Zr(OMe)3", "name": "trimethoxozirconium", "spins": {"Zr(OMe)3": "doublet", "Zr(OMe)3⁺": "singlet", "Zr(OMe)3⁻": "singlet"}, "in_ωB97M-V_eV": {"adiabatic ionisation energy": 5.87, "adiabatic electron affinity": 0.25}}, {"species": "CF3", "name": "trifluoromethyl radical", "spins": {"CF3": "doublet", "CF3⁺": "singlet", "CF3⁻": "singlet"}, "in_ωB97M-V_eV": {"adiabatic ionisation energy": 8.91, "adiabatic electron affinity": 1.84}}], "thresholds": [{"bond dissociation energy at 0 K": "Zr(CF3)(OMe)3 → Zr(OMe)3 + CF3", "eV": {"ωB97M-V": 3.33, "PBE0-D3(BJ)": 3.08, "r²SCAN-D4": 3.03, "B2GP-PLYP-D3(BJ)": 3.25}, "agreement": "They agree on its sign, and span 0.30 eV (9% of ωB97M-V's).", "of_which_eV": {"zero-point": -0.03, "spin–orbit": 0.0}}, {"dissociative ionisation": "e⁻ + Zr(CF3)(OMe)3 → Zr(OMe)3⁺ + CF3 + 2 e⁻", "eV": {"ωB97M-V": 9.21, "PBE0-D3(BJ)": 8.95, "r²SCAN-D4": 8.89, "B2GP-PLYP-D3(BJ)": 9.07}, "agreement": "They agree on its sign, and span 0.32 eV (3% of ωB97M-V's).", "of_which_eV": {"zero-point": 0.01, "spin–orbit": 0.0}, "dissociation_energy_of_Zr(CF3)(OMe)3⁺_into_these_in_ωB97M-V_eV": 0.59}, {"dissociative ionisation": "e⁻ + Zr(CF3)(OMe)3 → Zr(OMe)3 + CF3⁺ + 2 e⁻", "eV": {"ωB97M-V": 12.24, "PBE0-D3(BJ)": 12.16, "r²SCAN-D4": 12.15, "B2GP-PLYP-D3(BJ)": 12.32}, "agreement": "They agree on its sign, and span 0.17 eV (1% of ωB97M-V's).", "of_which_eV": {"zero-point": 0.03, "spin–orbit": 0.0}, "dissociation_energy_of_Zr(CF3)(OMe)3⁺_into_these_in_ωB97M-V_eV": 3.63}, {"dissociative attachment": "e⁻ + Zr(CF3)(OMe)3 → Zr(OMe)3⁻ + CF3", "eV": {"ωB97M-V": 3.08, "PBE0-D3(BJ)": 2.87, "r²SCAN-D4": 2.86, "B2GP-PLYP-D3(BJ)": 2.95}, "agreement": "They agree on its sign, and span 0.22 eV (7% of ωB97M-V's).", "of_which_eV": {"zero-point": -0.09, "spin–orbit": 0.0}, "dissociation_energy_of_Zr(CF3)(OMe)3⁻_into_these_in_ωB97M-V_eV": 3.37}, {"dissociative attachment": "e⁻ + Zr(CF3)(OMe)3 → Zr(OMe)3 + CF3⁻", "eV": {"ωB97M-V": 1.49, "PBE0-D3(BJ)": 1.58, "r²SCAN-D4": 1.52, "B2GP-PLYP-D3(BJ)": 1.59}, "agreement": "They agree on its sign, and span 0.10 eV (7% of ωB97M-V's).", "of_which_eV": {"zero-point": -0.11, "spin–orbit": 0.0}, "dissociation_energy_of_Zr(CF3)(OMe)3⁻_into_these_in_ωB97M-V_eV": 1.79}, {"ion pair": "e⁻ + Zr(CF3)(OMe)3 → Zr(OMe)3⁺ + CF3⁻ + e⁻", "eV": {"ωB97M-V": 7.37, "PBE0-D3(BJ)": 7.46, "r²SCAN-D4": 7.39, "B2GP-PLYP-D3(BJ)": 7.41}, "agreement": "They agree on its sign, and span 0.09 eV (1% of ωB97M-V's).", "of_which_eV": {"zero-point": -0.06, "spin–orbit": 0.0}}]}, {"parts": [{"species": "Zr(CF3)(OMe)2", "name": "dimethoxo(trifluoromethyl)zirconium", "spins": {"Zr(CF3)(OMe)2": "doublet", "Zr(CF3)(OMe)2⁺": "singlet", "Zr(CF3)(OMe)2⁻": "singlet"}, "in_ωB97M-V_eV": {"adiabatic ionisation energy, to Zr(CF3)(OMe)2⁺ (rearranged)": 5.13, "adiabatic electron affinity, to Zr(CF3)(OMe)2⁻ (rearranged)": 2.97}, "notes": ["Zr(CF3)(OMe)2 has 1 further Zr–F contact at a bonding distance (2.29 Å).", "Zr(CF3)(OMe)2⁺ has 1 stretched or broken C–F bond (3.51 Å).", "Zr(CF3)(OMe)2⁻ has 1 stretched or broken C–F bond (3.35 Å).", "In the search's def2-SVP, the lowest form with the neutral's bonds is a singlet 2.7 eV higher, which may not be a minimum."]}, {"species": "OCH3", "name": "methoxy radical", "spins": {"OCH3": "doublet", "OCH3⁺": "singlet", "OCH3⁻": "singlet"}, "in_ωB97M-V_eV": {"adiabatic ionisation energy, to OCH3⁺ (rearranged)": 7.17, "adiabatic electron affinity": 1.46}, "notes": ["OCH3⁺ has 1 stretched or broken C–H bond (1.89 Å) and 1 new O–H contact at a bonding distance (0.98 Å).", "In the search's def2-SVP, the lowest form with the neutral's bonds is a triplet 3.5 eV higher, which may not be a minimum."]}], "thresholds": [{"bond dissociation energy at 0 K": "Zr(CF3)(OMe)3 → Zr(CF3)(OMe)2 + OCH3", "eV": {"ωB97M-V": 4.87, "PBE0-D3(BJ)": 4.78, "r²SCAN-D4": 4.69, "B2GP-PLYP-D3(BJ)": 5.05}, "agreement": "They agree on its sign, and span 0.36 eV (7% of ωB97M-V's).", "of_which_eV": {"zero-point": -0.15, "spin–orbit": 0.0}}, {"dissociative ionisation": "e⁻ + Zr(CF3)(OMe)3 → Zr(CF3)(OMe)2⁺ (rearranged) + OCH3 + 2 e⁻", "eV": {"ωB97M-V": 10.0, "PBE0-D3(BJ)": 10.0, "r²SCAN-D4": 9.91, "B2GP-PLYP-D3(BJ)": 10.05}, "agreement": "They agree on its sign, and span 0.14 eV (1% of ωB97M-V's).", "of_which_eV": {"zero-point": -0.14, "spin–orbit": 0.0}, "dissociation_energy_of_Zr(CF3)(OMe)3⁺_into_these_in_ωB97M-V_eV": 1.38}, {"dissociative ionisation": "e⁻ + Zr(CF3)(OMe)3 → Zr(CF3)(OMe)2 + OCH3⁺ (rearranged) + 2 e⁻", "eV": {"ωB97M-V": 12.05, "PBE0-D3(BJ)": 12.15, "r²SCAN-D4": 12.13, "B2GP-PLYP-D3(BJ)": 12.22}, "agreement": "They agree on its sign, and span 0.17 eV (1% of ωB97M-V's).", "of_which_eV": {"zero-point": -0.04, "spin–orbit": 0.0}, "dissociation_energy_of_Zr(CF3)(OMe)3⁺_into_these_in_ωB97M-V_eV": 3.43}, {"dissociative attachment": "e⁻ + Zr(CF3)(OMe)3 → Zr(CF3)(OMe)2⁻ (rearranged) + OCH3", "eV": {"ωB97M-V": 1.9, "PBE0-D3(BJ)": 1.82, "r²SCAN-D4": 1.71, "B2GP-PLYP-D3(BJ)": 1.95}, "agreement": "They agree on its sign, and span 0.24 eV (13% of ωB97M-V's).", "of_which_eV": {"zero-point": -0.24, "spin–orbit": 0.0}, "dissociation_energy_of_Zr(CF3)(OMe)3⁻_into_these_in_ωB97M-V_eV": 2.19}, {"dissociative attachment": "e⁻ + Zr(CF3)(OMe)3 → Zr(CF3)(OMe)2 + OCH3⁻", "eV": {"ωB97M-V": 3.41, "PBE0-D3(BJ)": 3.41, "r²SCAN-D4": 3.3, "B2GP-PLYP-D3(BJ)": 3.55}, "agreement": "They agree on its sign, and span 0.25 eV (7% of ωB97M-V's).", "of_which_eV": {"zero-point": -0.18, "spin–orbit": 0.0}, "dissociation_energy_of_Zr(CF3)(OMe)3⁻_into_these_in_ωB97M-V_eV": 3.7}, {"ion pair": "e⁻ + Zr(CF3)(OMe)3 → Zr(CF3)(OMe)2⁺ (rearranged) + OCH3⁻ + e⁻", "eV": {"ωB97M-V": 8.53, "PBE0-D3(BJ)": 8.63, "r²SCAN-D4": 8.52, "B2GP-PLYP-D3(BJ)": 8.55}, "agreement": "They agree on its sign, and span 0.11 eV (1% of ωB97M-V's).", "of_which_eV": {"zero-point": -0.17, "spin–orbit": 0.0}}]}], "notes": ["In ωB97M-V the lowest dissociative ionisation here is e⁻ + Zr(CF3)(OMe)3 → Zr(OMe)3⁺ + CF3 + 2 e⁻, at 9.21 eV. It's the lowest in the other methods too.", "In ωB97M-V the lowest dissociative attachment here is e⁻ + Zr(CF3)(OMe)3 → Zr(OMe)3 + CF3⁻, at 1.49 eV. It's the lowest in the other methods too."]}, "structures": [{"species": "Zr(CF3)(OMe)3", "spin": "singlet", "in_ωB97X-D3(BJ)": {"parts": [{"part": "Zr", "count": 1, "Hirshfeld_charge_e": 0.83}, {"part": "CF3", "count": 1, "distances_Å": {"Zr–C": 2.328}, "Hirshfeld_charge_e": -0.3}, {"part": "OMe", "count": 3, "distances_Å": {"Zr–O": 1.912}, "Hirshfeld_charge_e": -0.17}], "angles_degrees": {"C–Zr–O": [105], "O–Zr–O": [114]}, "zero_point_energy_eV": 3.752, "atoms_Å": "Zr 0.000 0.000 0.000; F -1.887 2.154 1.269; C -1.709 0.798 1.364; F -2.934 0.249 1.085; F -1.493 0.551 2.696; C 2.796 1.452 1.017; O 1.580 0.870 0.634; H 2.632 2.155 1.850; H 3.509 0.677 1.348; H 3.243 2.005 0.174; C -0.759 0.845 -3.109; O -0.499 0.517 -1.772; H 0.038 1.494 -3.511; H -0.817 -0.067 -3.728; H -1.719 1.382 -3.186; C 0.093 -3.286 0.389; O 0.004 -1.892 0.272; H -0.052 -3.768 -0.593; H 1.080 -3.580 0.785; H -0.684 -3.656 1.078"}}, {"species": "Zr(CF3)(OMe)3⁺", "spin": "doublet", "⟨S²⟩_in_ωB97M-V": 0.75, "starts_relaxed": {"by the learned potential": 32, "by DFT": 4}, "in_ωB97X-D3(BJ)": {"parts": [{"part": "Zr", "count": 1, "Hirshfeld_charge_e": 0.83, "Hirshfeld_spin": 0.01}, {"part": "CF3", "count": 1, "distances_Å": {"Zr–C": 2.491}, "Hirshfeld_charge_e": 0.06, "Hirshfeld_spin": 0.0}, {"part": "OMe", "count": 2, "distances_Å": {"Zr–O": 1.887}, "Hirshfeld_charge_e": -0.1, "Hirshfeld_spin": 0.02}, {"part": "OMe", "count": 1, "distances_Å": {"Zr–O": 2.266}, "Hirshfeld_charge_e": 0.32, "Hirshfeld_spin": 0.96}], "angles_degrees": {"C–Zr–O": [90, 92, 166], "O–Zr–O": [96, 119]}, "zero_point_energy_eV": 3.669, "atoms_Å": "Zr 0.000 0.000 0.000; F -1.493 1.093 -0.559; C -1.136 0.326 2.193; F -1.936 -0.504 2.736; F -1.075 1.378 2.908; C 2.798 1.329 1.147; O 1.581 0.809 0.638; H 2.585 2.138 1.861; H 3.366 0.531 1.649; H 3.396 1.732 0.316; C -0.029 0.563 -3.254; O 0.600 -0.013 -2.185; H 0.732 1.025 -3.917; H -0.399 -0.293 -3.875; H -0.861 1.230 -2.981; C -0.282 -3.272 0.347; O -0.209 -1.869 0.154; H -0.559 -3.757 -0.600; H 0.692 -3.656 0.685; H -1.049 -3.499 1.103"}}, {"species": "Zr(CF3)(OMe)3⁻", "spin": "doublet", "⟨S²⟩_in_ωB97M-V": 0.75, "starts_relaxed": {"by the learned potential": 32, "by DFT": 3}, "in_ωB97X-D3(BJ)": {"parts": [{"part": "Zr", "count": 1, "Hirshfeld_charge_e": 0.51, "Hirshfeld_spin": 0.85}, {"part": "CF3", "count": 1, "distances_Å": {"Zr–C": 2.4}, "Hirshfeld_charge_e": -0.47, "Hirshfeld_spin": 0.05}, {"part": "OMe", "count": 3, "distances_Å": {"Zr–O": 1.991}, "Hirshfeld_charge_e": -0.34, "Hirshfeld_spin": 0.03}], "angles_degrees": {"C–Zr–O": [85, 141], "O–Zr–O": [105, 144]}, "zero_point_energy_eV": 3.676, "atoms_Å": "Zr 0.000 0.000 0.000; F 1.591 -2.873 0.235; C 1.553 -1.741 -0.564; F 2.862 -1.241 -0.459; F 1.527 -2.264 -1.848; C 1.597 -0.570 2.819; O 0.641 -0.270 1.865; H 2.307 -1.341 2.460; H 1.128 -0.955 3.749; H 2.191 0.326 3.099; C 1.355 1.018 -2.817; O 0.483 0.765 -1.774; H 0.809 1.133 -3.777; H 2.089 0.199 -2.948; H 1.929 1.955 -2.653; C -3.298 0.023 0.104; O -1.957 0.345 0.180; H -3.501 -1.007 0.465; H -3.913 0.712 0.721; H -3.682 0.085 -0.936"}}], "notes_on_the_results": {"doubts": ["The methods disagree on the form of Zr(CF3)(OMe)3⁺: another is lower in PBE0-D3(BJ), by up to 0.10 eV.", "ωB97M-V probably spreads the hole over the fluorines too widely. For 112 smaller fluorides where r²SCAN is similarly low, its vertical ionisation energy was a median 0.31 eV (2%) below CCSD(T)'s, and mostly 0.1 to 0.5 eV."]}, "run_times": ["ωB97X-D3(BJ) relaxations of a neutral species, with its vibrations, and its single points in four functionals and with spin–orbit coupling, and its ions at that structure, its Hartree–Fock orbitals and its dipole in small fields, in PySCF (20 atoms): 1,081 s on 16 vCPUs (AMD EPYC).", "search over the ions' shapes, conformers and spins, with the learned potential OrbMol-v2, 5 runs (4 to 20 atoms): 17 to 88 s each on 4 vCPUs (AMD EPYC).", "ωB97X-D3(BJ) relaxations of a cation, with its vibrations, and its single points in four functionals and with spin–orbit coupling, in PySCF (20 atoms): 1,490 s on 16 vCPUs (AMD EPYC).", "ωB97X-D3(BJ) relaxations of an anion, with its vibrations, and its single points in four functionals and with spin–orbit coupling, in PySCF (20 atoms): 1,399 s on 16 vCPUs (AMD EPYC).", "ωB97X-D3(BJ) relaxations of a cation, with its vibrations, and its single points in four functionals and with spin–orbit coupling, in PySCF, 3 runs (15 to 20 atoms): 540 to 1,090 s each on 8 vCPUs (AMD EPYC).", "ωB97X-D3(BJ) relaxations of a neutral species, with its vibrations, and its single points in four functionals and with spin–orbit coupling, and its ions at that structure, its Hartree–Fock orbitals and its dipole in small fields, in PySCF, 2 runs (15 to 16 atoms): 921 to 1,519 s each on 8 vCPUs (AMD EPYC).", "ωB97X-D3(BJ) relaxations of an anion, with its vibrations, and its single points in four functionals and with spin–orbit coupling, in PySCF, 2 runs (15 to 16 atoms): 777 to 1,500 s each on 8 vCPUs (AMD EPYC, Intel Xeon).", "ωB97X-D3(BJ) relaxations of a neutral species, with its vibrations, and its single points in four functionals and with spin–orbit coupling, and its ions at that structure, its Hartree–Fock orbitals and its dipole in small fields, in PySCF, 2 runs (4 to 5 atoms): 64 to 141 s each on 4 vCPUs (AMD EPYC).", "ωB97X-D3(BJ) relaxations of a cation, with its vibrations, and its single points in four functionals and with spin–orbit coupling, in PySCF, 2 runs (4 to 5 atoms): 71 to 104 s each on 4 vCPUs (AMD EPYC).", "ωB97X-D3(BJ) relaxations of an anion, with its vibrations, and its single points in four functionals and with spin–orbit coupling, in PySCF, 2 runs (4 to 5 atoms): 70 to 121 s each on 4 vCPUs (AMD EPYC)."]}